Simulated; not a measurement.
{"formula": "CuNiRhF6", "space_group": "P4_2nm", "property": "magnetic ground state among collinear orders", "method": {"name": "r²SCAN+U (U = 2.4 eV on Ni)", "program": "dft", "known_error": "On oxides and halides with a U in our tests, it told rightly whether a magnet has a net moment or is an antiferromagnet in 158 of 184, missed measured ordered moments by 0.3 μB on average, and gave an order to 10 of 11 that really have none. Its competing phases and elements may have used one too. Put on one zero, their energies agreed within 0.13 meV per atom in nine of ten, but about one magnetic run in fifty ended in another state."}, "notes": ["The moments are spins alone, and a site's is that within a sphere whose radius is about 0.4 of its atom's shortest bond.", "A label such as F1 counts that element's sites, in the structure's order."], "caution": "Some of these results are doubtful; see the notes after them.", "values": {"magnetic_order": "ferrimagnetic", "kind_of_order_is_decided_in_this_method": true, "net_moment_μB_per_formula_unit": 2.0, "magnetisation_T": 0.22, "site_moments_μB": {"Cu": 0.34, "Ni": 1.73, "Rh": -0.27, "F1": 0.04, "F2": 0.04}, "list_of_orders": [{"order": "parallel spins on Ni with Rh opposed", "energy_meV_per_magnetic_atom": 0}, {"order": "spins opposed in none of the Ni–Ni pairs at 4.70 Å and half at 5.84 Å", "energy_meV_per_magnetic_atom": 8.0}, {"order": "spins opposed in all of the Ni–Ni pairs at 4.70 Å and half at 5.84 Å", "energy_meV_per_magnetic_atom": 9.9}, {"order": "spins opposed in none of the Ni–Ni pairs at 4.70 Å and all at 5.84 Å", "energy_meV_per_magnetic_atom": 15.3}]}, "structure": {"cell": {"a": 4.704, "c": 9.607}, "sites": [["Cu", "2a", 0, 0, 0], ["Ni", "2a", 0, 0, 0.3334], ["Rh", "2a", 0, 0, 0.667], ["F", "4c", 0.1939, 0.1939, 0.5005], ["F", "4c", 0.197, 0.197, 0.1717], ["F", "4c", 0.2007, 0.2007, 0.8299]], "relaxed_in": "r²SCAN+U (U = 2.4 eV on Ni)", "starting_structure": "a calculated one from the Alexandria database"}, "ground_state": {"method": "r²SCAN+U", "program": "dft", "energy_above_hull_meV_per_atom": 100}, "notes_on_the_results": {"notes": ["By their coarse meshes of k-points, the list's energies can be several meV off.", "This is the lowest state found from nine collinear starts. The list's distances and energies, per Ni, are from rougher runs with fewer k-points, on the structure relaxed from parallel spins. With the two compared states relaxed and with the full k-points, the best other state of short period whose large spins aren't parallel lies 11.0 meV per Ni higher. An order that turns over less often, as with two layers up and two down, lies closer to parallel spins, at +8.0 meV per Ni with the full k-points, but isn't counted as the best other state. At least one more order whose period is longer than the shortest in its direction lies closer too, and isn't counted either. The list leaves out further states, from +20 up.", "The electrons with a U may settle in several states, and this is the lowest that a search found in this cell.", "The crystal has moments on Cu, which has no U, and in our tests on such compounds so narrow a gap in r²SCAN+U was typically a seventh of HSE06's."]}}